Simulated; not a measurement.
{"formula": "La4Sb2PN2", "space_group": "C2/m", "property": "electric field gradients and quadrupole couplings", "method": {"name": "r²SCAN+rVV10", "program": "dft", "known_error": "In our tests on 74 crystals, 83 quadrupole couplings of various elements lay typically 10% from the measured ones, and within 25% four times in five, though small ones can be far off."}, "notes": ["The gradients are for atoms at rest. Vzz is the tensor's principal value of largest size. A coupling is the size of eQVzz/h, for the isotope's tabulated quadrupole moment Q (Stone, IAEA, INDC(NDS)-0833, 2021). A site's number counts its element's sites in the structure's order.", "Spin–orbit coupling is left out, which can move the gradients at and beside Sb. In our tests it moved some heavy elements' by next to nothing, and Bi's in Bi₂Se₃ by over half."], "caution": "Some of these results are doubtful; see the notes after them.", "structure": {"cell": {"a": 15.939, "b": 4.214, "c": 8.933, "beta": 118.41}, "sites": [["La", "4i", 0.2214, 0, 0.1365], ["La", "4i", 0.4796, 0, 0.2081], ["Sb", "4i", 0.0974, 0, 0.5567], ["P", "2a", 0, 0, 0], ["N", "4i", 0.3236, 0, 0.016]], "relaxed_in": "r²SCAN+rVV10", "starting_structure": "a calculated one from the Alexandria database"}, "values": {"sites": {"La1": {"Vzz_1e21_V_per_m2": 15.2, "asymmetry": 0.22, "isotope": "139La", "quadrupole_coupling_size_MHz": 75.5, "highest_NQR_line_MHz": 16.1}, "La2": {"Vzz_1e21_V_per_m2": -7.76, "asymmetry": 0.78, "isotope": "139La", "quadrupole_coupling_size_MHz": 38.7, "highest_NQR_line_MHz": 7.74}, "Sb": {"Vzz_1e21_V_per_m2": 29.1, "asymmetry": 0.92, "Vzz_axis": "towards a neighbouring Sb", "isotope": "121Sb", "quadrupole_coupling_size_MHz": 382, "highest_NQR_line_MHz": 102}, "P": {"Vzz_1e21_V_per_m2": 1.8, "asymmetry": 0.85}, "N": {"Vzz_1e21_V_per_m2": -1.13, "asymmetry": 0.12, "isotope": "14N", "quadrupole_coupling_size_MHz": 0.556, "highest_NQR_line_MHz": 0.434}}}, "ground_state": {"method": "r²SCAN+rVV10", "program": "dft", "energy_above_hull_meV_per_atom": 143, "magnetic_order": "none"}, "notes_on_the_results": {"notes": ["By Löwdin's projections, Sb's p orbital along the axis of Vzz holds 0.99 electrons, and the two across it 1.33 each on average. These counts move charge from anions to cations, so they compare only between sites with like neighbours, and to about 0.03 electron. In our tests such counts followed large changes of a gradient, but not always those of about 10%.", "At La1, La2, P and N, a coarser mesh of k-points may change the gradient by up to a quarter, or by 0.04 × 10²¹ V/m² where it is small.", "Where the asymmetry is near 1, Vzz's sign and axis say little."]}, "run_times": {"this_property": ["r²SCAN+rVV10 single point with electric field gradients, 2 runs (9 atoms): 30 s (756 k-points) and 35 s (1,440 k-points) on 16 vCPUs (AMD EPYC).", "r²SCAN+rVV10 single point (9 atoms, 384 k-points): 22 s on 16 vCPUs (AMD EPYC).", "Together these used 23 vCPU-minutes."]}}